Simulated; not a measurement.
{"formula": "Mg8RhIn5", "space_group": "I-4", "property": "plasma frequency and Fermi velocity", "method": {"name": "r²SCAN", "program": "The DFT code and BoltzTraP2 26.3.1", "known_error": "In our tests on 28 metals, its plasma frequencies missed the measured ones by 13% in the median and were mostly too high, most of all in the magnets Fe and FeSn, at 1.7 and 2.6 times the measured."}, "notes": ["BoltzTraP2 interpolated the bands from 708 irreducible k-points. The sums over the Fermi surface are at 300 K, without spin–orbit coupling. The plasma frequency is Drude's, unscreened. All electrons are taken to have one mean free path λ, which isn't calculated. Correlations that make electrons heavier are left out."], "structure": {"cell": {"a": 8.468, "c": 8.893}, "sites": [["Mg", "8g", 0.0687, 0.1666, 0.2349], ["Mg", "8g", 0.0772, 0.2897, 0.9052], ["Rh", "2a", 0, 0, 0], ["In", "2c", 0, 0.5, 0.25], ["In", "8g", 0.098, 0.2362, 0.563]], "relaxed_in": "r²SCAN", "starting_structure": "a calculated one from the Alexandria database"}, "values": {"plasma_frequency_eV": 3.96, "rms_fermi_velocity_1e5_m_per_s": 6.04, "resistivity_times_mean_free_path_1e-16_ohm_m2": 20.9, "lowest_plasma_frequency_eV": 3.92, "highest_plasma_frequency_eV": 3.98, "resistivity_times_mean_free_path_along_best_axis_1e-16_ohm_m2": 20.4, "resistivity_times_mean_free_path_along_worst_axis_1e-16_ohm_m2": 21.2}, "ground_state": {"method": "r²SCAN", "program": "dft", "energy_above_hull_meV_per_atom": 93, "magnetic_order": "none"}, "notes_on_the_results": {"notes": ["The plasma frequency is 3.98 eV in the ab plane and 3.92 along c, with a root mean square of 3.96. On their own k-mesh, these sums have 0.37 states per eV and atom at the Fermi level.", "The resistivity times λ is 21.2 × 10⁻¹⁶ Ω m² in the ab plane and 20.4 along c, with a harmonic mean of 20.9."]}, "run_times": {"this_property": ["r²SCAN single point with band energies, 7 runs (14 atoms, 192 k-points): from 11 s (bands at 42 k-points) to 1.7 min (bands at 320 k-points) on 16 vCPUs, summing to 6.0 min.", "BoltzTraP2, band interpolation and Boltzmann transport, 4 runs (14 atoms): from 8 s (6 bands, 270 irreducible k-points) to 10 s (6 bands, 105 irreducible k-points) on 4 vCPUs (Intel Xeon), summing to 36 s.", "Together these used 98 vCPU-minutes."]}}